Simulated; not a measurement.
{"formula": "TaRhSn", "space_group": "F-43m", "property": "relaxed structure and formation energy", "method": {"name": "r²SCAN", "program": "dft", "known_error": "On alloys and other crystals with few anions or none in our tests, it missed measured formation enthalpies by 0.05 eV per atom and volumes by 1.5% on average."}, "notes": ["A learned potential took the relaxation's first steps, and DFT finished it. No distortion of lower symmetry was looked for, except any that an order of spins or orbitals brings, so the crystal may be unstable against one.", "The values with spin–orbit coupling rest on a further run, with no atom moved. All the others leave it out.", "The hull is built from a list of measured and predicted phases of these elements, in the same method. Most of those were relaxed by a learned potential and then loosely by DFT, which in a few left the potential's cell as it was.", "In our tests the cohesive energies of 22 transition metals missed by 0.4 eV per atom on average, and a compound carries its elements' errors in proportion.", "The formation energy is relative to bcc Ta, fcc Rh and grey Sn.", "Our list of phases has no other structure of this formula, so none was compared.", "The relaxed crystal is itself among the listed phases, one from the Materials Project.", "In an intermetallic compound, boride, carbide or silicide of a transition metal, the gap in r²SCAN can be too wide as well as too narrow.", "With spin–orbit coupling a gap in r²SCAN is usually too narrow, so it needn't be nearer the real one than the gap without."], "structure": {"cell": {"a": 6.155}, "sites": [["Ta", "4a", 0, 0, 0], ["Rh", "4c", 0.25, 0.25, 0.25], ["Sn", "4b", 0.5, 0.5, 0.5]], "relaxed_in": "r²SCAN", "before_relaxation": {"source": "a calculated one from the Materials Project", "space_group": "F-43m", "cell": {"a": 6.162}, "sites": [["Ta", "4a", 0, 0, 0], ["Rh", "4c", 0.25, 0.25, 0.25], ["Sn", "4b", 0.5, 0.5, 0.5]]}}, "values": {"formation_energy_eV_per_atom": -0.524, "energy_above_hull_meV_per_atom": 0, "cohesive_energy_eV_per_atom": 6.08, "band_gap_eV": 1.22, "gap_is_direct": false, "least_direct_gap_eV": 1.68, "density_g_per_cm3": 11.47, "volume_Å3_per_atom": 19.43, "magnetic_order": "none", "formation_energy_with_spin_orbit_eV_per_atom": -0.522, "band_gap_with_spin_orbit_eV": 1.12, "least_direct_gap_with_spin_orbit_eV": 1.45, "dimensions_of_bonding": 3, "is_polar": false, "nearest_neighbours_Å": {"Rh–Sn": 2.67, "Ta–Rh": 2.67}, "neighbours": {"Ta": "4 Rh at 2.67 Å and 6 Sn at 3.08 Å", "Rh": "4 Ta at 2.67 Å and 4 Sn at 2.67 Å", "Sn": "4 Rh at 2.67 Å and 6 Ta at 3.08 Å"}, "lowest_mixture_of_other_formulas": [{"formula": "RhSn2", "space_group": "Fm-3m", "share_of_atoms": 0.5, "formation_energy_eV_per_atom": -0.407, "structure_is_by_analogy": true}, {"formula": "Ta3Rh", "space_group": "Pm-3n", "share_of_atoms": 0.4, "formation_energy_eV_per_atom": -0.364, "structure_is_by_analogy": true}, {"formula": "TaRh2", "space_group": "I4_1/amd", "share_of_atoms": 0.1, "formation_energy_eV_per_atom": -0.633, "structure_is_from": "our own calculations"}], "energy_above_that_mixture_meV_per_atom": -111}, "notes_on_the_results": {"notes": ["No moments survive from a start with parallel spins.", "The band gap is indirect, from Γ to X. The least direct gap lies at X."]}, "run_times": {"relaxation_and_ground_state": ["The learned potential PET-MAD, first guess at the structure, which DFT may not use (3 atoms): 10 s on 4 vCPUs (AMD EPYC).", "r²SCAN single point, 3 runs (3 atoms): from 1 s (5×5×5 k-mesh) to 4 s (6×6×6 k-mesh, spin-polarised) on 4 vCPUs, summing to 7 s.", "r²SCAN relaxation (3 atoms, 6×6×6 k-mesh, 4 steps): 7 s on 4 vCPUs (Intel Xeon 6975P-C).", "r²SCAN single point with band energies, 2 runs (3 atoms, 6×6×6 k-mesh): 2 s (bands at 46 k-points) and 2 s (bands at 6 k-points) on 4 vCPUs (AMD EPYC).", "r²SCAN+SOC single point with band energies, 2 runs (3 atoms, 5×5×5 k-mesh): 4 s (bands at 8 k-points) and 7 s (with a search for the band edges) on 4 vCPUs (AMD EPYC).", "Together these used 2.6 vCPU-minutes."]}}